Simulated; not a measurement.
{"material": "Fd-3m YIr₂(110) on C2/m NbSb₂(20-1)", "family": "joints between two conductors", "design": {"substrate": "NbSb2", "film": "YIr2", "fit": 1}, "method": "One abrupt interface between two stoichiometric slabs in vacuum, at 0 K, with the film strained to the substrate. Indices are on the axes of each space group's standard setting. Each crystal was relaxed beforehand in r²SCAN+rVV10 in VASP. The learned potential PET-MAD ranked its faces and endings, and with D3 chose the arrangement, and but for magnetic metals and some other magnets set the film's thinning and inner displacements and each slab's far face, which DFT holds as they are. r²SCAN+rVV10 in our DFT code (PAW, 480 eV, dipole correction) relaxed up to 6 Å on each side of the interface, and the same atoms of each slab alone, for up to three pairs of endings. The values are those of the pair with the highest work of separation less the cost of its two cuts, which is the potential's less what the bare slabs gain in DFT.", "check_against_measurements": {"summary": "The works were compared with published values for 30 pairs. The 6 pairs of solid elements, whose values rest on estimated surface energies, were 0.27 J/m² off (root mean square), but the 24 of a metal on a carbide, nitride or boride, mostly measured as liquid drops and then raised by 28% (the median by which the solid metals' calculated surface energies exceed their liquids' measured surface tensions), were 1.3 J/m² too high on average, and their differences hardly beat predicting none (1.15 against 1.26 J/m²). The work functions of 41 faces, nearly all of elements, were 0.31 eV off, and 0.11 eV too low on average. Works between other compounds, and the distance, are unchecked. About a fifth of the library was added after this comparison: most of its magnets, ordered alloys and semimetals, every crystal of over 24 atoms, and those with Pr, Nd or a noble gas.", "properties": {"work of separation": {"bar": "missed, with an error in a change of 1.18 J/m², against a bar of 0.45 and 1.44 for predicting no change", "least_change_taken_as_resolved": "1.45 J/m²"}, "contact potential": {"bar": "missed, with an error in a change of 0.41 eV, against a bar of 0.30 and 0.82 for predicting no change", "least_change_taken_as_resolved": "0.45 eV"}}}, "warnings": ["Nothing tests how far the two crystals would react in time, or whether this interface could be grown. Other faces, endings or oxygen contents can give very different values."], "caution": "Some of these results are doubtful; see the notes after them.", "substrate": {"formula": "NbSb2", "space_group": "C2/m", "lattice_lengths_A": [10.262, 3.658, 8.371], "face": "(20-1)", "cells_in_the_ending": 1, "outer_planes_before_relaxing": "Sb, Sb at 0.3 Å, Nb at 1.0 Å, Nb at 2.1 Å", "on_the_relaxed_bare_face": "each element's outermost atom lies at a depth of 0.0 Å for Sb and 0.9 Å for Nb", "bare_work_function_eV": 4.81}, "film": {"formula": "YIr2", "space_group": "Fd-3m", "lattice_lengths_A": [7.514, 7.514, 7.514], "face": "(110)", "cells_in_the_ending": 1, "outer_planes_before_relaxing": "Ir₂, Y₂Ir₂ at 1.3 Å, Ir₂ at 2.7 Å", "on_the_relaxed_bare_face": "each element's outermost atom lies at a depth of 0.0 Å for Ir and 0.9 Å for Y", "note": "The lattice lengths are the unstrained crystal's, and the bare levels the strained film's.", "bare_work_function_eV": 4.54}, "fit": "2 cells of YIr₂(110) on 3 of NbSb₂(20-1), with [1-12] along [132], in 80.2 Å² and 114 atoms; the film is strained by +3.3% and −2.8% in the plane and +0.4% along its normal", "values": {"work_of_separation_J_per_m2": 3.05, "shortest_distance_across_A": 2.53, "contact_potential_eV": -0.28}, "standard_errors": {}, "definitions": {"work_of_separation_J_per_m2": "The energy to part the interface into two relaxed slabs, with the film still strained.", "shortest_distance_across_A": "The shortest distance between an atom of the substrate and one of the film.", "contact_potential_eV": "The film's work function less the substrate's, on the bare faces that join."}, "search": ["the learned potential PET-MAD, with D3's dispersion, relaxed 32 placings of 3 pairs of endings, and has a work of separation of 3.32 J/m² for this one", "NbSb₂ ends, before relaxing and in one cell of its face, in Sb, Sb at 0.3 Å, Nb at 1.0 Å, Nb at 2.1 Å", "YIr₂ ends, before relaxing and in one cell of its face, in Ir₂, Y₂Ir₂ at 1.3 Å, Ir₂ at 2.7 Å"], "other_endings": ["in the same DFT with YIr₂ ending in Ir, Y₂Ir₂ at 1.3 Å, Ir₂ at 2.7 Å (the cut goes through a plane of Ir₂, and leaves it partly filled, with Ir), which ranks 0.35 J/m² behind: contact potential −0.57 eV and work of separation 2.61 J/m², with a bare work function of 4.24 eV for YIr₂ and Ir–Nb nearest across (its joined cell's furthest atom, of Sb, moved 0.43 Å)", "in the same DFT with YIr₂ ending in Y₂Ir₂, Ir₂ at 1.3 Å, Y₂Ir₂ at 2.7 Å, which ranks 0.74 J/m² behind: contact potential −1.02 eV and work of separation 2.27 J/m², with a bare work function of 3.79 eV for YIr₂ and Ir–Sb nearest across (its joined cell's furthest atom, of Y, moved 0.39 Å)"], "bonding": "shortest distance across 2.53 Å (Ir–Sb, the film's atom first); contacts within 1.17 times their covalent radii and 0.7 Å of both atoms' shortest: Ir–Sb 17.5 per nm² at 2.53–2.92 Å, Ir–Nb 2.5 per nm² at 2.61 Å, Y–Sb 3.7 per nm² at 3.10–3.11 Å, Y–Nb 1.2 per nm² at 3.72 Å", "structure": {"cell_A": [[-5.487, -7.305, 0.0], [5.487, -7.305, 0.0], [0.0, 0.0, 40.32]], "symbols": "Sb Sb Nb Nb Sb Sb Sb Sb Nb Nb Sb Sb Sb Sb Nb Nb Sb Sb Sb Sb Nb Nb Sb Sb Sb Sb Nb Nb Sb Sb Sb Sb Nb Nb Sb Sb Sb Sb Nb Nb Sb Sb Sb Sb Nb Nb Sb Sb Sb Sb Nb Nb Sb Sb Y Y Ir Ir Ir Ir Y Y Ir Ir Ir Ir Y Y Ir Ir Ir Ir Y Y Ir Ir Ir Ir Y Y Ir Ir Ir Ir Y Y Ir Ir Ir Ir Y Y Ir Ir Ir Ir Y Y Ir Ir Ir Ir Y Y Ir Ir Ir Ir Y Y Ir Ir Ir Ir", "substrate_atoms": 54, "positions_from_the_learned_potential_A": [[3.65, -8.09, 6.9], [-1.83, -4.89, 7.15], [-0.01, -2.78, 7.97], [-1.83, -7.18, 9.06], [-0.01, -5.09, 9.61], [3.65, -9.25, 10.0], [0.0, -0.05, 11.97], [0.0, -4.21, 12.29], [3.66, -9.43, 12.93], [0.0, -6.5, 14.08], [-1.83, -4.41, 14.71], [0.0, -1.27, 15.03], [0.04, -6.66, 16.98], [-1.92, -3.59, 17.47], [-0.1, -1.49, 17.93], [-1.79, -5.94, 19.06], [0.18, -3.65, 20.1], [3.55, -7.99, 20.03], [-3.66, -8.09, 6.9], [1.82, -4.89, 7.15], [-1.84, -10.09, 7.97], [1.82, -7.18, 9.06], [3.65, -5.09, 9.61], [-3.66, -9.25, 10.0], [-1.83, -7.35, 11.97], [-1.83, -11.51, 12.29], [-3.66, -9.43, 12.93], [3.66, -6.5, 14.08], [1.83, -4.41, 14.71], [-1.83, -8.57, 15.03], [3.62, -6.66, 16.98], [1.83, -3.53, 17.39], [-1.73, -8.79, 17.93], [1.83, -5.8, 19.1], [-2.01, -10.95, 20.1], [-3.66, -7.9, 19.82], [-0.01, -8.09, 6.9], [-0.0, -12.2, 7.15], [1.82, -10.09, 7.97], [-0.0, -14.48, 9.06], [-3.66, -5.09, 9.61], [-0.0, -9.25, 10.0], [1.83, -7.35, 11.97], [1.83, -11.51, 12.29], [-0.0, -9.43, 12.93], [-3.66, -6.5, 14.08], [0.0, -11.72, 14.71], [1.83, -8.57, 15.03], [-3.66, -6.75, 16.94], [0.1, -10.9, 17.48], [1.83, -8.71, 17.91], [-0.03, -13.24, 19.06], [1.83, -11.64, 20.48], [0.11, -7.99, 20.03], [-0.91, -8.78, 33.42], [1.83, -6.68, 33.42], [-2.29, -4.08, 33.28], [0.46, -11.39, 33.28], [1.83, -9.48, 32.29], [-0.92, -13.29, 32.29], [-3.66, -4.97, 30.8], [-0.92, -10.5, 30.8], [0.45, -7.73, 30.86], [3.2, -7.73, 30.86], [-0.92, -13.21, 29.57], [1.82, -9.56, 29.57], [-0.92, -8.64, 28.2], [1.82, -6.83, 28.2], [-2.3, -4.09, 28.2], [0.45, -11.38, 28.2], [1.82, -9.56, 26.87], [-0.92, -13.21, 26.87], [-3.67, -4.97, 25.47], [-0.91, -10.5, 25.55], [0.45, -7.74, 25.51], [3.2, -7.74, 25.51], [-0.88, -13.29, 24.14], [1.82, -9.5, 24.15], [-0.92, -8.72, 22.84], [1.82, -6.64, 22.7], [-2.28, -4.1, 22.85], [0.45, -11.41, 22.85], [1.83, -9.35, 21.54], [-1.07, -13.12, 21.42], [-0.91, -1.48, 33.42], [-3.65, -6.68, 33.42], [-2.29, -11.38, 33.28], [0.46, -4.09, 33.28], [-3.66, -9.48, 32.29], [-0.92, -5.98, 32.29], [1.83, -4.97, 30.8], [-0.92, -3.2, 30.8], [-5.04, -7.73, 30.86], [-2.29, -7.73, 30.86], [-0.92, -5.91, 29.57], [-3.66, -9.56, 29.57], [-0.92, -1.34, 28.2], [-3.67, -6.83, 28.2], [-2.3, -11.39, 28.2], [0.45, -4.08, 28.2], [-3.66, -9.56, 26.87], [-0.92, -5.91, 26.87], [1.82, -5.02, 25.55], [-0.93, -3.19, 25.55], [-5.03, -7.71, 25.56], [-2.3, -7.71, 25.55], [-0.96, -5.99, 24.13], [-3.66, -9.53, 24.29], [-0.92, -1.41, 22.85], [-3.66, -6.75, 22.76], [-2.25, -11.34, 23.06], [0.42, -4.04, 23.06], [-3.67, -9.57, 21.72], [-0.76, -5.82, 21.42]], "relaxed_positions_A": [[3.65, -8.09, 6.9], [-1.83, -4.89, 7.15], [-0.01, -2.78, 7.97], [-1.83, -7.18, 9.06], [-0.01, -5.09, 9.61], [3.65, -9.25, 10.0], [0.0, -0.05, 11.97], [0.0, -4.21, 12.29], [3.66, -9.43, 12.93], [0.0, -6.5, 14.08], [-1.83, -4.41, 14.71], [0.0, -1.27, 15.03], [0.03, -6.71, 17.01], [-1.86, -3.59, 17.47], [-0.04, -1.48, 17.97], [-1.76, -5.9, 19.13], [0.17, -3.72, 20.15], [3.57, -7.99, 20.06], [-3.66, -8.09, 6.9], [1.82, -4.89, 7.15], [-1.84, -10.09, 7.97], [1.82, -7.18, 9.06], [3.65, -5.09, 9.61], [-3.66, -9.25, 10.0], [-1.83, -7.35, 11.97], [-1.83, -11.51, 12.29], [-3.66, -9.43, 12.93], [3.66, -6.5, 14.08], [1.83, -4.41, 14.71], [-1.83, -8.57, 15.03], [3.63, -6.71, 17.01], [1.83, -3.55, 17.41], [-1.79, -8.78, 17.97], [1.83, -5.81, 19.13], [-2.0, -11.03, 20.15], [-3.66, -7.86, 19.87], [-0.01, -8.09, 6.9], [-0.0, -12.2, 7.15], [1.82, -10.09, 7.97], [-0.0, -14.48, 9.06], [-3.66, -5.09, 9.61], [-0.0, -9.25, 10.0], [1.83, -7.35, 11.97], [1.83, -11.51, 12.29], [0.0, -9.43, 12.93], [-3.66, -6.5, 14.08], [0.0, -11.72, 14.71], [1.83, -8.57, 15.03], [-3.66, -6.73, 16.98], [0.03, -10.9, 17.47], [1.83, -8.78, 17.99], [-0.07, -13.21, 19.13], [1.83, -11.46, 20.26], [0.09, -7.99, 20.06], [-0.91, -8.79, 33.47], [1.84, -6.69, 33.47], [-2.28, -4.09, 33.33], [0.46, -11.4, 33.33], [1.83, -9.49, 32.34], [-0.91, -13.3, 32.34], [-3.66, -4.98, 30.84], [-0.91, -10.51, 30.84], [0.45, -7.74, 30.91], [3.2, -7.75, 30.91], [-0.92, -13.22, 29.61], [1.83, -9.57, 29.61], [-0.92, -8.65, 28.25], [1.82, -6.84, 28.25], [-2.3, -4.1, 28.25], [0.46, -11.39, 28.25], [1.83, -9.57, 26.91], [-0.92, -13.22, 26.92], [-3.66, -4.95, 25.46], [-0.9, -10.49, 25.58], [0.46, -7.73, 25.57], [3.19, -7.72, 25.57], [-0.88, -13.22, 24.26], [1.83, -9.51, 24.23], [-0.91, -8.67, 22.92], [1.83, -6.64, 22.76], [-2.29, -4.1, 22.83], [0.45, -11.4, 22.83], [1.83, -9.32, 21.63], [-1.08, -13.2, 21.53], [-0.91, -1.49, 33.47], [-3.65, -6.69, 33.47], [-2.28, -11.39, 33.33], [0.46, -4.1, 33.33], [-3.66, -9.49, 32.34], [-0.91, -5.99, 32.34], [1.83, -4.98, 30.84], [-0.91, -3.21, 30.84], [-5.03, -7.74, 30.91], [-2.29, -7.75, 30.91], [-0.92, -5.92, 29.61], [-3.66, -9.57, 29.61], [-0.92, -1.35, 28.25], [-3.66, -6.84, 28.25], [-2.3, -11.4, 28.25], [0.46, -4.09, 28.25], [-3.66, -9.57, 26.91], [-0.92, -5.92, 26.92], [1.82, -5.01, 25.6], [-0.94, -3.18, 25.58], [-4.99, -7.68, 25.57], [-2.33, -7.68, 25.57], [-0.95, -5.92, 24.26], [-3.66, -9.62, 24.38], [-0.93, -1.37, 22.92], [-3.66, -6.69, 22.75], [-2.22, -11.31, 23.05], [0.39, -4.0, 23.05], [-3.66, -9.53, 21.77], [-0.76, -5.89, 21.54]], "largest_force_eV_per_A": 0.045}, "notes_on_the_results": {"warnings": ["NbSb₂ has few states at its Fermi level, which its faces, strain or doping can therefore move, and it's calculated without spin–orbit coupling."]}, "run_times": ["structure search with the learned potential PET-MAD and D3 (114 atoms): 209 s on 16 vCPUs (AMD EPYC).", "r²SCAN+rVV10 relaxation of a slab in our DFT code, 7 runs (54 to 114 atoms): 78 to 673 s each on 16 vCPUs (AMD EPYC, Intel Xeon).", "r²SCAN+rVV10 single point of a slab in our DFT code, 3 runs (114 atoms): 321 to 554 s each on 60 vCPUs (AMD EPYC, Intel Xeon).", "r²SCAN+rVV10 single point of a slab in our DFT code, 4 runs (54 to 60 atoms): 118 to 437 s each on 16 vCPUs (Intel Xeon)."]}